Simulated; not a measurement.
{"formula": "Gd3CuO6", "space_group": "P-1", "property": "surface energy and band edges", "of": {"face": "(1 -1 0)", "termination": "O, with O at 0.21 Å and O at 0.58 Å beneath it as cut"}, "method": {"name": "r²SCAN on a slab, with HSE06 for the band edges that are marked so", "program": "dft", "known_error": "Magnets with a gap are untested, and on ten faces of other crystals ionisation energies were on average 0.8 eV too low in r²SCAN and 0.4 eV off in HSE06, and up to 1.7 and 1.1 too low."}, "notes": ["The slab was started in the crystal's magnetic order, and no other was tried at the face.", "The band edges are the crystal's own, and leave out the face's states in the gap.", "The moments are sizes, for each element's outermost atoms, however deep those lie. Each is within a sphere whose radius is about 0.4 of its atom's shortest bond, so a change in that bond at the face changes the value by that alone.", "The cut breaks 13.6 Gd–O (2.31 to 2.40 Å) bonds per nm², for the two new faces together.", "The slab's atoms weren't shaken in DFT, so any distortion that orders the orbitals at the face may have been missed. In our tests with a U on six faces whose ions have a choice of orbitals, shaking lowered two surface energies, by 12 and 23%.", "The slab is bare and stoichiometric. A learned potential (PET-OMat, with Tb for Gd) chose its cut and starting positions, from which r²SCAN relaxed it, with its middle held. A reconstruction may have been missed.", "The remaining notes are on the crystal's structure and ground state.", "r²SCAN can choose the wrong magnetic order, or give one to a crystal that really has none."], "structure": {"cell": {"a": 3.682, "b": 5.452, "c": 6.823, "alpha": 91.61, "beta": 102.54, "gamma": 91.09}, "sites": [["Gd", "1a", 0, 0, 0], ["Gd", "2i", 0.3907, 0.4716, 0.728], ["Cu", "1b", 0, 0, 0.5], ["O", "2i", 0.1238, 0.796, 0.308], ["O", "2i", 0.1424, 0.2782, 0.3778], ["O", "2i", 0.4861, 0.7436, 0.9848]], "relaxed_in": "r²SCAN", "starting_structure": "a calculated one, made by putting other elements into a structure from the Materials Project or the Crystallography Open Database and relaxing it with the learned potential PET-OMat", "slab": {"atoms": 120, "thickness_A": 18.2, "surface_cell": {"a": 8.72, "b": 10.1, "gamma": 92.6}}}, "values": {"surface_energy_J_per_m2": 0.91, "ionisation_energy_eV": 6.02, "electron_affinity_eV": 5.04, "ionisation_energy_hse06_eV": 6.8, "electron_affinity_hse06_eV": 4.63, "gap_at_face_eV": 0.85, "filled_surface_states_above_valence_top_eV": 0.13, "tensile_surface_stress_averaged_over_directions_N_per_m": 1.4, "outer_atoms_move_out_from_slab_middle_A": {"O": -0.1}, "moment_within_spheres_of_topmost_atoms_μB": {"Gd": 6.83}, "their_moment_within_spheres_in_the_crystal_μB": {"Gd": 6.83}}, "ground_state": {"method": "r²SCAN", "program": "dft", "energy_above_hull_meV_per_atom": 14, "magnetic_order": "antiferromagnetic"}, "notes_on_the_results": {"notes": ["The remaining notes are on the crystal's structure and ground state.", "At its size, the gap in r²SCAN is typically 20 to 40% too narrow, by our tests, and can be under half the real one."]}, "run_times": {"this_property": ["The learned potential PET-OMat, first guess at the structure, which DFT may not use (20 atoms): 14 s on 4 vCPUs (Intel Xeon).", "The learned potential PET-OMat, screening and relaxations of candidate slabs, 4 runs: from 2.1 min (at most 96 atoms, 1 face) to 5.8 min (at most 96 atoms, 12 faces) on 16 vCPUs, summing to 14 min.", "r²SCAN relaxation in a fixed cell, 6 runs (9 k-points, spin-polarised, cell with vacuum): from 2.4 min (80 atoms, 6 steps) to 18 min (120 atoms, 7 steps) on 16 vCPUs (AMD EPYC), summing to 40 min.", "r²SCAN single point, 13 runs (spin-polarised): from 27 s (20 atoms, 128 k-points) to 11 min (120 atoms, 12 k-points, cell with vacuum) on 16 vCPUs (AMD EPYC), summing to 44 min.", "r²SCAN single point with band energies, 5 runs (spin-polarised): from 16 s (20 atoms, 36 k-points, bands at 1 k-point) to 18 min (120 atoms, 12 k-points, bands at 17 k-points, cell with vacuum) on 16 vCPUs (AMD EPYC), summing to 32 min.", "HSE06 single point with band energies (20 atoms, 36 k-points, bands at 3 k-points, spin-polarised): 70 s on 16 vCPUs (AMD EPYC).", "HSE06 single point, 2 runs (spin-polarised, cell with vacuum): 3.1 h (60 atoms, 6 k-points) and 3.8 h (80 atoms, 4 k-points) on 32 vCPUs.", "HSE06 single point, unfinished (80 atoms, 6 k-points, spin-polarised, cell with vacuum): 5.0 h on 32 vCPUs (AMD EPYC).", "HSE06 single point, with its SCF unconverged (60 atoms, 6 k-points, spin-polarised, cell with vacuum): 19 min on 32 vCPUs (AMD EPYC).", "Together these used 425 vCPU-hours.", "These runs were for 3 cuts of its faces together."]}}